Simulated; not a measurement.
{"formula": "EuMn2As2", "space_group": "P-3m1", "property": "optical response and colour of a metal", "method": {"name": "r²SCAN", "program": "dft", "known_error": "In our tests on 21 metals, its reflectance near 633 nm missed the measured one by 4 percentage points in the median, but by 19 to 28 in copper, TiN and AuAl₂, and in an earlier test by 38 in VN."}, "notes": ["The spectrum is that of independent particles, without local fields or spin–orbit coupling. The free electrons' damping isn't calculated, but taken as 0.1 eV. The transitions between bands are smeared by 0.1 eV, and their lifetimes, which would smooth peaks and dips, are left out.", "A reflectance is a flat surface's at normal incidence, and the colour is that of its mirror reflection in daylight. They and ε are means over polarisations. The film is free-standing and has that mean ε, and the sunlight is AM1.5G. The sphere is far smaller than the wavelength, and a value for a range is a mean over photon energy.", "The remaining notes are on the crystal's structure and ground state.", "r²SCAN can make the volume of a compound of divalent Eu 5% too small.", "r²SCAN can give a metal moments that are too large, or that the real one lacks, and can choose the wrong order.", "r²SCAN's large moments on Mn made several metals' volumes over 5% too large in our tests."], "caution": "Some of these results are doubtful; see the notes after them.", "structure": {"cell": {"a": 4.256, "c": 7.079}, "sites": [["Eu", "1a", 0, 0, 0], ["Mn", "2d", "1/3", "2/3", 0.3804], ["As", "2d", "1/3", "2/3", 0.7361]], "relaxed_in": "r²SCAN", "starting_structure": "a measured one from the Crystallography Open Database"}, "values": {"unscreened_plasma_energy_of_free_electrons_eV": null, "polarisation_of_plasmon_and_onset": "none, as they are those of the mean ε", "lowest_plasmon_eV": null, "interband_onset_eV": null, "reflectance_percent": {"450 nm": 37, "550 nm": 35, "633 nm": 36, "650 nm": 37}, "permittivity_at_633_nm": {"ε1": 12, "ε2": 8.8}, "interband_ε2": {"0.5 eV": 9.5, "0.75 eV": 6.8, "1 eV": 3.9, "1.25 eV": 4.3, "1.5 eV": 4.9, "2 eV": 8.9, "3 eV": 10, "5 eV": 7.7}, "colour_CIELAB": {"L*": 66, "a*": 2, "b*": -2, "C*": 3}, "sunlight_absorbed_by_an_opaque_piece_percent": 66, "daylight_through_a_10_nm_film_percent": 41, "width_of_hyperbolic_range_eV": 0.0, "absorption_of_a_small_sphere_in_water_um2_per_um3": {"400 to 700 nm": 9.2, "700 to 1350 nm": 2.6}, "mean_interband_ε2_from_800_to_2500_nm": 5.5}, "ground_state": {"method": "r²SCAN", "program": "dft", "energy_above_hull_meV_per_atom": 0, "magnetic_order": "ferrimagnetic", "kind_of_order_is_decided_in_this_method": false}, "notes_on_the_results": {"notes": ["In this method it is a semimetal, whose few free carriers depend on how the Fermi level is smeared. Their plasma energy comes out about 0.8 eV (0.8 across c and 0.6 along c), which is too rough to count as a value, and the plasmon gets none either.", "Up to 8 eV, the mean ε₂ of the transitions between bands has local peaks of 9.6 at 0.5 eV and 10 at 3.2 eV. It is already over 1 at 0.3 eV, the lowest energy that is looked at, so no onset is given.", "At 633 nm, depending on the polarisation, it reflects 35% across c and 40% along c, a contrast of 5 points.", "The absorption of a small sphere of it in water has no strong, clear peak between 0.5 and 5 eV, but rises to 47 μm² per μm³ by 5 eV. The sphere's plasmon needs ε₁ near −3.5 and a small ε₂.", "From 6.61 eV to 6.85 eV, ε₁ is negative for one polarisation and positive for another. But to count as hyperbolic it has to be larger in size than ε₂ in both, and no such range is 0.05 eV wide. Within that stretch it comes nearest at 6.72 eV, where ε is 0.22 + 6.2i across c and −0.67 + 7.1i along c.", "These are the figures of the magnetic order that is given, and can change much with that order. The plasma energy and colour can be far off if the moments are false. Its magnetic order, with its orbitals, has less symmetry than the structure, and so adds to any difference between polarisations. Domains, or warmth, would average that part out. r²SCAN misplaces the f levels of Eu, so the transitions from or to them are unreliable.", "The remaining notes are on the crystal's structure and ground state.", "The magnetic order is undecided, since the lowest states are too close to rank with confidence.", "In its magnetic order, a distortion shifts atoms by up to 0.02 Å, which is averaged out in the structure that is given.", "r²SCAN puts europium's filled 4f states too high, which often closes a gap, and then makes its magnetic order unreliable. In that functional the crystal's electrons nearly fill whole bands, so the real one may well be a semiconductor."]}, "run_times": {"this_property": ["r²SCAN single point with independent-particle optics (5 atoms, 1,176 k-points, 54 empty bands, spin-polarised): 55 min on 4 vCPUs (AMD EPYC)."]}}